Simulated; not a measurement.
{"formula": "Bi2ZnB2O7", "space_group": "Pba2", "property": "the electronic and static permittivities, Born charges and optical vibrations at Γ", "method": {"name": "the dielectric response, starting from the crystal as relaxed in revPBE", "program": "our DFT code", "run_in": "revPBE", "as_run": ["Our DFT code calculated the response to a field and the vibrations at Γ by perturbation theory in revPBE, for the relaxed crystal."], "by_quantity": ["birefringence: revPBE, of the electrons alone, at long wavelengths; in size", "refractive index: revPBE, of the electrons alone, at long wavelengths"], "in_general": "Perturbation theory gives the electronic permittivity and, except in most magnets, the Born charges. Where it can't take the ground state's functional, another stands in. Harmonic vibrations give the ions' part. Against measurements, r²SCAN's electronic permittivity was typically 5% off (HSE06's 2%), at worst 31% high or 66% low, and the top frequency 3%. Across 120 crystals, r²SCAN's static permittivity was typically 4% off below 20, and 21% above. Our DFT code gives the electrons' response and force constants. A repeat uses VASP. Our own scripts take slopes where runs give only forces or Berry phases, impose symmetry and sum rules, find the modes, and apply Gonze and Lee's formulas."}, "notes": ["Our DFT code calculated the response to a field and the vibrations at Γ by perturbation theory in revPBE, for the relaxed crystal."], "structure": {"cell": {"a": 11.056, "b": 11.264, "c": 4.989}, "sites": [["Bi", "4c", 0.0191, 0.1907, 0.0012], ["Bi", "4c", 0.181, 0.5366, 0], ["Zn", "4c", 0.2435, 0.2623, 0.5103], ["B", "4c", 0.0134, 0.6261, 0.4556], ["B", "4c", 0.1151, 0.9801, 0.4943], ["O", "2a", 0, 0, 0.6159], ["O", "2b", 0, 0.5, 0.3648], ["O", "4c", 0.0198, 0.6405, 0.7488], ["O", "4c", 0.088, 0.3014, 0.3313], ["O", "4c", 0.1277, 0.6729, 0.3146], ["O", "4c", 0.1354, 0.0233, 0.2418], ["O", "4c", 0.1955, 0.9168, 0.645], ["O", "4c", 0.2018, 0.1781, 0.8439]], "relaxed_in": "revPBE", "starting_structure": "a measured one from the Crystallography Open Database"}, "values": {"electronic_permittivity": 4.52, "static_permittivity": 25.1, "refractive_index": 2.126, "birefringence": 0.087, "lowest_optical_vibration_at_Γ_in_cm⁻¹": 41, "highest_vibration_at_Γ_without_the_longitudinal_shift_in_cm⁻¹": 1308, "highest_vibration_at_Γ_with_the_longitudinal_shift_in_cm⁻¹": 1347}, "notes_on_the_results": {"notes": ["Electronic permittivity ε∞, with the ions held: 4.70 along a, 4.33 along b and 4.53 along c, with a mean of 4.52. Well below the gap and above the vibrations, the mean gives a refractive index of 2.126, and the birefringence is 0.087.", "Born charges in e, as means over directions, with their range over an element's sites: Bi +3.98 to +4.27, Zn +2.28, B +2.29 to +2.67, O −2.37 to −2.09.", "Static permittivity, with the ions free and the cell held: 42.1 along a, 18.1 along b and 15.0 along c, with a mean of 25.1. Of the 20.5 that the ions add to the mean, 7.15 comes from the vibration at 41 cm⁻¹ (kinetic energy 82% Bi and 12% O) and 1.78 from that at 89 cm⁻¹ (45% Bi, 37% O and 13% Zn). The polar vibrations' mean frequency, weighted by what each adds and taken over inverse squares, is 63 cm⁻¹.", "Optical vibrations at Γ, without the longitudinal shift, run from 41 to 1308 cm⁻¹, and number 141. The lowest one's kinetic energy is 82% Bi and 12% O, and the highest one's 75% B and 25% O. With the field that a long polar wave brings, the highest frequency in any direction is 1347 cm⁻¹."]}, "run_times": {"this_calculation": ["Our DFT code, revPBE DFPT Γ-point phonons, permittivity and Born charges with their ground state (48 atoms, 24 k-points, 96-point k-mesh for the field's response in a reduced basis): 42 min on 16 vCPUs (AMD EPYC)."]}}